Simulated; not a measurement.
{"material": "amorphous SiO₂/largely crystalline HfO₂ with an oxide layer of 50% Ba and 50% Y, at 3.6×10¹⁴ cations/cm²", "family": "thinner and thicker dipole layers between amorphous silica and largely crystalline hafnia", "design": {"dopant": "Y", "codopant": "Ba", "share": 50, "cations": 4}, "added_cations_1e14_per_cm2": {"Ba": 1.81, "Y": 1.81}, "method": "Learned potentials made this structure. NEP89 quenched the two films, and PET-MAD relaxed them, and then, with every mass set to 25 u, melted the middle of the stack at 5000 K, held it at 3200 K for 4.5 ps, cooled it to 1400 K in 9 ps and then to 100 K, and relaxed it. r²SCAN at 500 eV (PAW, Γ point, dipole correction) then relaxed it for up to 12 steps, towards 0.12 eV/Å. Atoms tagged 0 stayed where the potentials put them, and those tagged 2 moved as one body. The undoped stacks' and crystalline oxides' values were calculated beforehand in the DFT code, with the same PAW files. A threshold shift is the vacuum step of a blank, which is the same stack with a layer of HfO₂, less this stack's. The blank's layer has as many cations as this one. What HSE06 adds to the blank is taken from a blank with eight. No cell was tested for whether bonds still join the silica to the hafnia.", "check_against_measurements": "At this dose the method failed its check. With La, Al and Y, mean shifts from the blank were 0.165 V off, where predicting no shift gives 0.166, though the three came out in the measured order. From the stack with no layer, which wasn't the check's zero, they were 0.05 V off. The measured values were interpolated or scaled from other doses, and the other elements and quantities are unchecked at this one. No measured shift was compared for Ba. Measured with Y alone, in other stacks: −0.14 V for 0.1 nm of its oxide, and −0.22 V for 0.7 nm (Zheng et al., IEEE Transactions on Electron Devices, 2022).", "limits": "There is no silicon channel, gate metal or fixed charge, and the layer was put at the interface by hand. The potentials have no explicit long-range electrostatics. PET-MAD's energies favour large dipoles more than r²SCAN's do, so it probably exaggerates differences between layers. The slab's free faces can set its gap. The melt's height is fixed by an assumed volume for each oxide, which the added thickness mostly repeats.", "note": "This is one small glass. Its step scatters from glass to glass by 0.6 to 1.2 V, depending on the layer, so only the mean of many is a prediction. A state's shares are as the DFT code divides it among the atoms, and another division would give other shares.", "zero_of_the_shifts": "The blank only adds HfO₂ to HfO₂, which should shift nothing, yet its vacuum step lies 0.21 ± 0.05 V from that of the stack with no layer, for an unknown cause. So the zero of these shifts is unsure by about that much, and those from the blank were mostly more negative than the measured ones.", "threshold_shift_of_all_cells_V": {"mean": -0.535, "standard_error": 0.074, "cells": 128, "mean_from_the_stack_with_no_layer": -0.322}, "r2SCAN": {"vacuum_step_hafnia_less_silica_eV": -0.157, "slab_gap_eV": 3.695, "highest_filled_state_shares": {"O": 0.95, "Si": 0.0, "Hf": 0.04, "Ba": 0.0, "Y": 0.0}, "lowest_empty_state_shares": {"O": 0.52, "Si": 0.07, "Hf": 0.36, "Ba": 0.05, "Y": 0.0}, "threshold_shift_V": -1.718, "largest_force_left_eV_per_angstrom": 0.119, "dopants": {"Ba": {"effective_coordination_number": 5.23, "oxygen_bond_angstrom": 2.764, "share_of_its_oxygens_on_Si": 0.75, "share_of_its_oxygens_on_Hf": 0.58}, "Y": {"effective_coordination_number": 5.7, "oxygen_bond_angstrom": 2.244, "share_of_its_oxygens_on_Si": 0.33, "share_of_its_oxygens_on_Hf": 0.83}}, "Si_O_Si_bridges": 42, "oxygens_on_one_Si": 12, "O_O_bonds": 0}, "structure_from_the_learned_potentials": {"cell_angstrom": [10.5, 10.5, 28.0], "elements": "O Si Si Si O O O Si O O O Si Si O Si O Si Si Si O Si O O Si O O O Si Si O O O O O Si O O Si O O Si O O O O Si O O Si O O O O Si O Si O O O Si Si O O Si O O O O O O O O Hf O O Hf O O O O Hf O O Hf Hf O Hf O O O Hf O Hf O O O O O Hf O Hf O O O Hf O O Hf O O Hf Hf O O Hf O O O O Hf Hf O O O O Hf O Hf O O Hf O O O Hf O O O Hf O Hf O O Hf O Ba Y O Y O Ba O O", "tags": "111000111110010001101110010110011100010110000011001010110000011100100001212122111212211222111112212121112212111121222211221111222212112222221121111111111", "positions_angstrom": [[1.086, 1.944, 15.38], [4.586, 2.113, 10.852], [6.332, 7.543, 9.2], [1.159, 3.825, 5.992], [6.919, 7.622, 6.008], [6.469, 1.469, 6.229], [10.237, 4.31, 10.021], [9.04, 3.808, 10.988], [8.41, 5.054, 11.877], [10.158, 1.021, 10.182], [3.697, 8.595, 11.29], [8.874, 3.632, 6.317], [10.361, 4.846, 8.492], [4.804, 2.548, 12.402], [3.841, 4.795, 5.796], [1.033, 4.197, 7.578], [7.846, 0.888, 6.906], [7.433, 1.508, 9.863], [4.193, 9.651, 10.169], [4.77, 3.497, 5.397], [7.91, 6.667, 11.741], [7.898, 0.734, 11.258], [3.884, 0.624, 10.845], [8.081, 8.376, 6.891], [1.217, 0.791, 8.228], [9.237, 7.61, 11.79], [1.856, 8.238, 7.409], [5.725, 7.019, 14.123], [0.598, 10.42, 9.44], [8.982, 2.022, 6.611], [10.392, 9.069, 8.861], [3.366, 3.121, 14.583], [4.221, 7.062, 13.372], [1.727, 7.036, 11.913], [2.26, 1.358, 7.126], [3.602, 4.779, 7.395], [3.718, 9.927, 8.619], [1.956, 3.316, 15.398], [2.317, 4.683, 5.203], [8.029, 3.024, 9.996], [4.574, 2.142, 14.017], [7.567, 8.204, 8.451], [1.594, 2.268, 5.977], [10.159, 4.002, 5.366], [4.715, 6.122, 5.474], [6.066, 3.047, 6.28], [2.146, 8.82, 13.501], [5.596, 8.855, 9.827], [0.318, 7.854, 7.885], [0.245, 6.421, 8.658], [1.342, 9.726, 10.707], [8.157, 9.908, 6.35], [9.495, 2.655, 12.114], [4.162, 3.597, 8.337], [6.084, 5.683, 14.92], [3.034, 7.78, 12.519], [7.372, 3.883, 5.755], [3.384, 2.216, 7.938], [7.768, 0.681, 8.492], [3.17, 9.232, 7.243], [5.41, 7.195, 6.484], [4.061, 3.446, 9.986], [6.968, 6.651, 10.404], [9.472, 1.043, 11.651], [5.585, 6.609, 7.999], [2.811, 0.039, 6.349], [5.876, 1.668, 10.001], [9.612, 7.793, 6.764], [8.996, 4.578, 7.64], [4.389, 8.449, 6.552], [5.712, 3.369, 7.852], [7.25, 10.432, 16.996], [4.276, 10.436, 22.368], [1.943, 7.007, 17.168], [5.748, 10.437, 20.983], [3.32, 10.424, 18.653], [2.983, 8.694, 22.74], [8.268, 6.935, 20.789], [4.449, 1.62, 18.872], [7.252, 7.118, 17.156], [0.586, 1.624, 17.37], [8.272, 3.436, 20.79], [10.04, 10.368, 17.098], [4.276, 3.437, 22.371], [6.86, 5.189, 21.275], [4.447, 8.752, 18.949], [0.482, 8.624, 12.092], [5.743, 6.938, 20.981], [0.177, 1.686, 22.791], [0.176, 8.688, 22.794], [5.924, 1.741, 17.359], [2.106, 10.076, 16.961], [0.702, 5.255, 17.361], [7.102, 1.668, 19.066], [9.639, 8.666, 18.957], [3.023, 10.438, 20.782], [5.424, 8.685, 22.796], [4.718, 10.424, 16.95], [9.528, 3.436, 22.371], [1.875, 5.15, 19.063], [1.61, 5.191, 21.269], [4.383, 5.238, 18.854], [9.707, 5.194, 18.829], [5.998, 2.164, 14.845], [1.613, 1.688, 21.268], [0.492, 6.94, 20.978], [7.118, 8.77, 19.134], [6.863, 1.687, 21.276], [1.874, 1.591, 18.985], [9.619, 1.662, 18.858], [5.935, 8.674, 17.46], [8.534, 6.889, 18.664], [5.748, 3.438, 20.984], [10.033, 3.426, 17.115], [1.612, 8.689, 21.266], [0.497, 10.438, 20.977], [0.175, 5.188, 22.794], [5.421, 5.188, 22.797], [9.93, 10.422, 12.7], [3.429, 3.459, 18.68], [9.526, 6.937, 22.371], [8.274, 10.431, 20.79], [7.198, 5.177, 19.095], [4.764, 3.351, 17.138], [7.365, 3.344, 17.026], [8.525, 10.433, 18.636], [3.021, 3.439, 20.787], [9.531, 10.434, 22.37], [8.234, 5.189, 22.744], [8.237, 1.689, 22.746], [0.61, 8.614, 17.576], [2.981, 5.193, 22.74], [6.946, 7.158, 12.976], [2.164, 3.446, 17.077], [6.862, 8.687, 21.274], [3.016, 6.946, 20.785], [0.496, 3.439, 20.978], [2.984, 1.69, 22.739], [4.273, 6.939, 22.369], [5.425, 1.687, 22.797], [3.328, 6.964, 18.656], [1.87, 8.712, 19.159], [8.234, 8.686, 22.747], [8.564, 3.466, 18.662], [5.683, 8.461, 14.968], [7.194, 10.371, 14.205], [5.867, 5.279, 17.167], [4.169, 0.572, 14.057], [3.483, 9.529, 15.247], [4.599, 7.176, 17.05], [8.533, 4.058, 14.836], [1.069, 4.675, 15.252], [9.973, 6.935, 17.046]]}, "structure_after_r2SCAN": {"cell_angstrom": [10.5, 10.5, 28.0], "elements": "O Si Si Si O O O Si O O O Si Si O Si O Si Si Si O Si O O Si O O O Si Si O O O O O Si O O Si O O Si O O O O Si O O Si O O O O Si O Si O O O Si Si O O Si O O O O O O O O Hf O O Hf O O O O Hf O O Hf Hf O Hf O O O Hf O Hf O O O O O Hf O Hf O O O Hf O O Hf O O Hf Hf O O Hf O O O O Hf Hf O O O O Hf O Hf O O Hf O O O Hf O O O Hf O Hf O O Hf O Ba Y O Y O Ba O O", "tags": "111000111110010001101110010110011100010110000011001010110000011100100001212122111212211222111112212121112212111121222211221111222212112222221121111111111", "positions_angstrom": [[0.822, 1.78, 14.891], [4.567, 2.082, 10.764], [6.326, 7.532, 9.183], [1.159, 3.825, 5.992], [6.919, 7.622, 6.008], [6.469, 1.469, 6.229], [10.245, 4.263, 9.999], [9.032, 3.75, 10.936], [8.377, 4.984, 11.805], [10.1, 1.0, 10.135], [3.644, 8.55, 11.207], [8.874, 3.632, 6.317], [10.361, 4.846, 8.492], [4.855, 2.488, 12.288], [3.841, 4.795, 5.796], [1.033, 4.197, 7.578], [7.846, 0.888, 6.906], [7.39, 1.501, 9.836], [4.183, 9.627, 10.151], [4.77, 3.497, 5.397], [7.861, 6.574, 11.632], [7.838, 0.73, 11.228], [3.875, 0.598, 10.799], [8.081, 8.376, 6.891], [1.217, 0.791, 8.228], [9.165, 7.527, 11.662], [1.856, 8.238, 7.409], [5.56, 6.811, 13.829], [0.592, 10.432, 9.429], [8.982, 2.022, 6.611], [10.392, 9.069, 8.861], [3.16, 2.937, 14.214], [4.096, 6.748, 13.01], [1.639, 6.935, 11.46], [2.26, 1.358, 7.126], [3.602, 4.779, 7.395], [3.718, 9.927, 8.619], [1.714, 3.132, 14.954], [2.317, 4.683, 5.203], [7.995, 3.007, 9.949], [4.39, 1.931, 13.784], [7.567, 8.204, 8.451], [1.594, 2.268, 5.977], [10.159, 4.002, 5.366], [4.715, 6.122, 5.474], [6.066, 3.047, 6.28], [1.978, 8.47, 13.296], [5.608, 8.836, 9.846], [0.318, 7.854, 7.885], [0.245, 6.421, 8.658], [1.362, 9.764, 10.675], [8.157, 9.908, 6.35], [9.472, 2.598, 12.063], [4.162, 3.597, 8.337], [5.928, 5.441, 14.54], [2.919, 7.539, 12.234], [7.372, 3.883, 5.755], [3.384, 2.216, 7.938], [7.768, 0.681, 8.492], [3.17, 9.232, 7.243], [5.41, 7.195, 6.484], [4.045, 3.456, 9.968], [6.947, 6.534, 10.29], [9.429, 0.983, 11.609], [5.585, 6.609, 7.999], [2.811, 0.039, 6.349], [5.829, 1.636, 9.876], [9.612, 7.793, 6.764], [8.996, 4.578, 7.64], [4.389, 8.449, 6.552], [5.712, 3.369, 7.852], [7.058, 10.211, 16.546], [4.105, 10.239, 21.9], [1.755, 6.829, 16.694], [5.578, 10.24, 20.515], [3.143, 10.245, 18.225], [2.813, 8.497, 22.272], [8.098, 6.738, 20.321], [4.272, 1.436, 18.438], [7.069, 6.924, 16.697], [0.411, 1.411, 16.915], [8.101, 3.239, 20.322], [9.829, 10.169, 16.607], [4.105, 3.24, 21.903], [6.689, 4.992, 20.807], [4.259, 8.551, 18.506], [0.419, 8.519, 11.897], [5.572, 6.741, 20.513], [0.006, 1.489, 22.323], [0.006, 8.491, 22.326], [5.732, 1.556, 16.908], [1.888, 9.961, 16.534], [0.522, 5.084, 16.908], [6.951, 1.462, 18.602], [9.467, 8.472, 18.487], [2.852, 10.24, 20.314], [5.253, 8.488, 22.328], [4.526, 10.225, 16.548], [9.357, 3.239, 21.903], [1.695, 4.962, 18.586], [1.439, 4.994, 20.801], [4.191, 5.037, 18.43], [9.534, 5.017, 18.356], [5.756, 1.811, 14.683], [1.442, 1.492, 20.8], [0.321, 6.743, 20.51], [6.95, 8.566, 18.674], [6.692, 1.49, 20.808], [1.7, 1.412, 18.533], [9.463, 1.453, 18.387], [5.739, 8.462, 17.034], [8.352, 6.7, 18.2], [5.577, 3.241, 20.516], [9.846, 3.234, 16.676], [1.442, 8.492, 20.798], [0.326, 10.241, 20.509], [0.004, 4.991, 22.326], [5.251, 4.991, 22.329], [9.859, 10.293, 12.58], [3.228, 3.261, 18.227], [9.355, 6.74, 21.903], [8.103, 10.234, 20.322], [7.033, 4.99, 18.641], [4.554, 3.165, 16.701], [7.178, 3.166, 16.603], [8.341, 10.239, 18.174], [2.85, 3.242, 20.319], [9.36, 10.238, 21.902], [8.064, 4.992, 22.276], [8.066, 1.492, 22.278], [0.413, 8.431, 17.112], [2.81, 4.996, 22.272], [6.863, 7.097, 12.804], [1.94, 3.231, 16.619], [6.691, 8.49, 20.806], [2.846, 6.749, 20.317], [0.325, 3.242, 20.51], [2.814, 1.493, 22.271], [4.102, 6.742, 21.901], [5.254, 1.49, 22.329], [3.136, 6.764, 18.2], [1.686, 8.52, 18.685], [8.064, 8.489, 22.279], [8.397, 3.265, 18.215], [5.446, 8.263, 14.628], [7.104, 10.087, 13.928], [5.687, 5.061, 16.772], [3.883, 0.404, 13.675], [3.292, 9.357, 14.912], [4.414, 6.952, 16.62], [8.483, 3.921, 14.515], [0.85, 4.501, 14.792], [9.778, 6.75, 16.555]]}, "run_times": ["melt and quench of 2 cells with the learned potential PET-MAD, 64 runs (153 atoms): 1,870 to 5,090 s each on 4 vCPUs (AMD EPYC, Intel Xeon).", "r²SCAN relaxation, 128 runs (153 atoms): 103 to 1,250 s each on 16 vCPUs (AMD EPYC, Intel Xeon).", "HSE06 single point, 4 runs (153 atoms): 381 to 768 s each on 16 vCPUs (AMD EPYC, Intel Xeon)."]}